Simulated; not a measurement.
{"formula": "Zr2MoAl3", "space_group": "R-3m", "property": "orbital make-up of the electronic states", "method": {"name": "r²SCAN, with Löwdin's projections of the states", "program": "our DFT code", "known_error": "In our tests on 61 crystals, our DFT code and VASP agreed within 0.05 eV on a centre and 1 point on a share nine times in ten, but another choice of orbitals often changes a share by 10 to 60% of itself, and typically moves a centre by 0.1 eV, or by 0.3 for an early metal's d and 0.7 for a metal's p."}, "notes": ["Our DFT code projects the states on free atoms' orbitals, made orthogonal by Löwdin's method, and our own script averages over energy, so counts and shares are approximate.", "A shell's centre is the mean energy of the middle 80% of its filled states, over all its element's atoms, and its marks are the means around their 10% and 90% points. Its count includes its share of the bonds, so a formally empty shell has one too.", "Energies are from the Fermi level, and states are counted down to −17 eV. A shell may have gaps between its marks, so its centre is a mean and needn't be a level. Weight in a distant band can pull a mark far out, and the centre too.", "Densities of states are of both spins, and are converged to about 5%, except beside narrow peaks and in dips. Those at the Fermi level are averaged over about 0.1 eV, so beside a steep edge they take in its tail.", "The rest of the states lies in shells that aren't named, such as most elements' outer s, or in no orbital, as between the atoms. Most metals' empty p shells aren't projected on, so their neighbours' counts and shares take in part of that weight."], "caution": "The crystal's structure or ground state is in some doubt; see the notes after the results.", "structure": {"cell": {"a": 5.321, "c": 13.128}, "sites": [["Zr", "6c", 0, 0, 0.3718], ["Mo", "3a", 0, 0, 0], ["Al", "9d", 0.5, 0, 0.5]], "relaxed_in": "r²SCAN", "starting_structure": "a calculated one from the Alexandria database"}, "values": {"filled_shells": {"Zr 4d": {"electrons_per_atom": 3.0, "centre_eV": -1.69, "lower_mark_eV": -4.4, "upper_mark_eV": -0.3}, "Mo 4d": {"electrons_per_atom": 5.5, "centre_eV": -1.91, "lower_mark_eV": -4.1, "upper_mark_eV": -0.5}, "Al 3p": {"electrons_per_atom": 2.3, "centre_eV": -3.14, "lower_mark_eV": -6.8, "upper_mark_eV": -0.8}}, "states_at_the_fermi_level_per_eV_per_atom": 0.69, "mean_states_per_eV_per_atom_in_ranges_from_the_fermi_level": {"−1.5 to 0 eV": 0.73, "−0.3 to 0 eV": 0.69, "0 to 0.3 eV": 0.63, "0 to 1.5 eV": 0.66}, "shares_at_the_fermi_level_percent": {"Zr 4d": 58, "Mo 4d": 20, "Al 3p": 14, "the rest": 8}, "states_at_the_fermi_level_per_eV_per_atom_of_its_element": {"Zr 4d": 1.2, "Mo 4d": 0.84, "Al 3p": 0.19}}, "ground_state": {"method": "r²SCAN", "program": "our DFT code", "energy_above_hull_meV_per_atom": 22, "magnetic_order": "ferromagnetic", "kind_of_order_is_decided_in_this_method": false}, "notes_on_the_results": {"notes": ["Within 1.5 eV of the Fermi level the density of states, per eV and atom and averaged over about 0.1 eV, is highest (0.91) at −1.30 eV. Within 1.5 eV of the Fermi level it is lowest (0.40) at +1.20 eV.", "The remaining notes are on the crystal's structure and ground state.", "The magnetic order is undecided, since the lowest states are too close to rank with confidence. DFT often gives a metal weak moments that the real one lacks, so this one's may not be real."]}, "run_times": {"this_property": ["Our DFT code, r²SCAN single point with density of states (6 atoms, 8×8×8 k-mesh, 15×15×15 k-mesh for the density of states, spin-polarised): 23 s on 16 vCPUs (AMD EPYC)."]}}